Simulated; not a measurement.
{"series": "Loss of NMe2 from Pb(NMe2)ₙ as a radical, in the gas", "what_changes": "the number of ligands, n", "about": "These values are gathered from the members' own records, and the series may have further members that aren't given here. A pair of members is compared in the methods that have both. The methods disagree on it if two put it in opposite orders, each by more than any stated margin, and it's otherwise too close to tell if one is within that margin. Signs are counted likewise. A percentage is null where the mean size is within the margin. Agreement between methods doesn't show that they're right.", "quantities": [{"quantity": "the reaction's enthalpy at 298 K, in kJ/mol", "methods_and_checks": ["Single points, in Gaussian bases, on PBE0-D3(BJ) structures, with shared vibrational and spin–orbit terms. CCSD(T) is in a triple-zeta basis, with MP2's correction to quadruple zeta. A member may never have been made. The check that follows covers only the members that are marked as within it. On 36 measured main-group bond enthalpies (nearly all to H, halogens or alkyls, and none of them to Ga or In), ωB97M-V is off by a mean of 10 kJ/mol (3.1%), and passes the marks that were set beforehand."], "members": [{"member": "Pb(NMe2)4", "note": "The DFT code warned of Pb(NMe2)3 in CCSD(T) (other roots, reference not lowest), so that method's value is less sure.", "ωB97M-V": 103.7, "PBE0-D3(BJ)": 72.3, "r²SCAN-D4": 40.2, "ωB97M(2)": 112.6, "CCSD(T)": 107.1}, {"member": "Pb(NMe2)3", "note": "The DFT code warned of Pb(NMe2)3 in CCSD(T) (other roots, reference not lowest), so that method's value is less sure.", "ωB97M-V": 51.2, "PBE0-D3(BJ)": 63.9, "r²SCAN-D4": 75.6, "ωB97M(2)": 55.9, "CCSD(T)": 61.8}, {"member": "Pb(NMe2)2", "ωB97M-V": 188.1, "PBE0-D3(BJ)": 181.2, "r²SCAN-D4": 174.4, "ωB97M(2)": 197.8, "CCSD(T)": 195.2}, {"member": "Pb(NMe2)", "note": "Pb has a degenerate ground state, whose spin–orbit lowering (about 110 kJ/mol to first order) is treated only roughly, and may be missed in part or wholly. Every method shares that error.", "ωB97M-V": 134.9, "PBE0-D3(BJ)": 135.1, "r²SCAN-D4": 132.4, "ωB97M(2)": 148.1, "CCSD(T)": 146.2}], "agreement": {"margin": 4.0, "all methods": {"on_each_member's_sign": {"agree": 4, "disagree": 0}, "on_each_pair's_order": {"agree": 5, "disagree": 1}}, "PBE0-D3(BJ) against ωB97M-V": {"on_each_member's_sign": {"agree": 4, "disagree": 0}, "on_each_pair's_order": {"agree": 6, "disagree": 0}, "mean_difference": -6.35, "mean_absolute_difference_as_percent_of_the_mean_size": 10.7, "mean_absolute_difference_in_changes_between_members_as_percent_of_their_mean_size": 31.5}, "r²SCAN-D4 against ωB97M-V": {"on_each_member's_sign": {"agree": 4, "disagree": 0}, "on_each_pair's_order": {"agree": 5, "disagree": 1}, "mean_difference": -13.8, "mean_absolute_difference_as_percent_of_the_mean_size": 21.8, "mean_absolute_difference_in_changes_between_members_as_percent_of_their_mean_size": 62.2}, "ωB97M(2) against ωB97M-V": {"on_each_member's_sign": {"agree": 4, "disagree": 0}, "on_each_pair's_order": {"agree": 6, "disagree": 0}, "mean_difference": 9.12, "mean_absolute_difference_as_percent_of_the_mean_size": 7.6, "mean_absolute_difference_in_changes_between_members_as_percent_of_their_mean_size": 6.0}, "CCSD(T) against ωB97M-V": {"on_each_member's_sign": {"agree": 4, "disagree": 0}, "on_each_pair's_order": {"agree": 6, "disagree": 0}, "mean_difference": 8.1, "mean_absolute_difference_as_percent_of_the_mean_size": 6.8, "mean_absolute_difference_in_changes_between_members_as_percent_of_their_mean_size": 6.2}}}, {"quantity": "the length of the bond that breaks, in Å", "methods_and_checks": ["Relaxed in PBE0-D3(BJ), in the DFT code. On 33 measured gas-phase bond lengths, PBE0-D3(BJ) is off by a mean of 0.009 Å (0.5%), and passes the marks that were set beforehand."], "members": [{"member": "Pb(NMe2)4", "PBE0-D3(BJ)": 2.138}, {"member": "Pb(NMe2)3", "PBE0-D3(BJ)": 2.288}, {"member": "Pb(NMe2)2", "PBE0-D3(BJ)": 2.14}, {"member": "Pb(NMe2)", "PBE0-D3(BJ)": 2.125}]}]}